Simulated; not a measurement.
{"formula": "BaAgSb", "space_group": "P-6m2", "property": "band gap", "method": {"name": "HSE06, without phonons or spin–orbit coupling, but for the values that name the coupling", "program": "dft", "known_error": "In our tests on 80 compounds of Cu or Ag, HSE06 missed the measured gap by 0.35 eV on average, and was usually too narrow."}, "notes": ["The change that spin–orbit coupling makes to the gap is from HSE06 made self-consistent with it."], "caution": "The crystal's structure or ground state is in some doubt; see the notes after the results.", "values": {"band_gap_eV": 0.36, "gap_type": "indirect", "valence_top_at": "A", "conduction_bottom_at": "L", "least_direct_gap_eV": 1.42, "least_direct_gap_at": "Γ", "band_gap_with_spin_orbit_eV": 0.19, "least_direct_gap_with_spin_orbit_eV": 1.3}, "structure": {"cell": {"a": 4.793, "c": 4.74}, "sites": [["Ba", "1a", 0, 0, 0], ["Ag", "1d", "1/3", "2/3", 0.5], ["Sb", "1f", "2/3", "1/3", 0.5]], "relaxed_in": "r²SCAN+rVV10", "starting_structure": "a calculated one from the Alexandria database"}, "ground_state": {"method": "r²SCAN+rVV10", "program": "dft", "energy_above_hull_meV_per_atom": 33, "band_gap_eV": 0.09, "band_gap_with_spin_orbit_eV": 0.0, "magnetic_order": "none"}, "notes_on_the_results": {"notes": ["The remaining notes are on the crystal's structure and ground state.", "The crystal lies 33 meV per atom above another structure of this formula, one from the Materials Project in space group P6_3/mmc.", "Spin–orbit coupling takes the ground state's density of states at the Fermi level from 0.00 to 0.12 per eV per atom."]}, "run_times": {"this_property": ["HSE06 single point, 2 runs (3 atoms): 9 s (4×4×4 k-mesh) and 22 s (6×6×6 k-mesh) on 16 vCPUs.", "HSE06+SOC single point (3 atoms, 4×4×4 k-mesh): 24 s on 16 vCPUs (AMD EPYC).", "Together these used 15 vCPU-minutes."]}}